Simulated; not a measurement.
{"formula": "Sr5MgIn4", "space_group": "P4/mmm", "property": "plasma frequency and Fermi velocity", "method": {"name": "r²SCAN", "program": "The DFT code and BoltzTraP2 26.3.1", "known_error": "In our tests on 28 metals, its plasma frequencies missed the measured ones by 13% in the median and were mostly too high, most of all in the magnets Fe and FeSn, at 1.7 and 2.6 times the measured."}, "notes": ["BoltzTraP2 interpolated the bands from 1056 irreducible k-points. The sums over the Fermi surface are at 300 K, without spin–orbit coupling. The plasma frequency is Drude's, unscreened. All electrons are taken to have one mean free path λ, which isn't calculated. Correlations that make electrons heavier are left out."], "structure": {"cell": {"a": 4.081, "c": 20.441}, "sites": [["Sr", "1a", 0, 0, 0], ["Sr", "2g", 0, 0, 0.1967], ["Sr", "2g", 0, 0, 0.3923], ["Mg", "1d", 0.5, 0.5, 0.5], ["In", "2h", 0.5, 0.5, 0.0978], ["In", "2h", 0.5, 0.5, 0.2966]], "relaxed_in": "r²SCAN", "starting_structure": "a calculated one from the Alexandria database"}, "values": {"plasma_frequency_eV": 4.54, "rms_fermi_velocity_1e5_m_per_s": 6.91, "resistivity_times_mean_free_path_1e-16_ohm_m2": 17.3, "lowest_plasma_frequency_eV": 3.63, "highest_plasma_frequency_eV": 4.94, "resistivity_times_mean_free_path_along_best_axis_1e-16_ohm_m2": 15.1, "resistivity_times_mean_free_path_along_worst_axis_1e-16_ohm_m2": 24.6}, "ground_state": {"method": "r²SCAN", "program": "dft", "energy_above_hull_meV_per_atom": 38, "magnetic_order": "none"}, "notes_on_the_results": {"notes": ["The plasma frequency is 4.94 eV in the ab plane and 3.63 along c, with a root mean square of 4.54. On their own k-mesh, these sums have 0.56 states per eV and atom at the Fermi level.", "The resistivity times λ is 15.1 × 10⁻¹⁶ Ω m² in the ab plane and 24.6 along c, with a harmonic mean of 17.3."]}, "run_times": {"this_property": ["r²SCAN single point with band energies (10 atoms, 128 k-points, bands at 40 k-points): 21 s on 4 vCPUs (AMD EPYC).", "r²SCAN single point with band energies, 8 runs (10 atoms, 128 k-points): from 12 s (bands at 84 k-points) to 36 s (bands at 1,056 k-points) on 16 vCPUs (AMD EPYC), summing to 2.8 min.", "BoltzTraP2, band interpolation and Boltzmann transport, 5 runs (10 atoms, 10 bands): from 11 s (40 irreducible k-points) to 22 s (1,056 irreducible k-points) on 4 vCPUs (AMD EPYC), summing to 76 s.", "Together these used 50 vCPU-minutes."]}}